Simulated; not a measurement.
{"formula": "Ba3CrN3", "space_group": "P6_3/m", "property": "surface energy and work function", "of": {"face": "(1 0 -1 1)", "termination": "Ba, with Ba at 0.60 Å and N at 0.75 Å beneath it as cut"}, "method": {"name": "r²SCAN on a slab", "program": "dft", "known_error": "In our r²SCAN tests, work functions were 0.2 eV too low on average and up to 0.7 (37 faces of 16 crystals), and five elements' mean surface energies within 21% of measurement; compounds' are untested."}, "notes": ["The surface stress is rough: in our test on one face of a metal, it went from 0.8 to 1.9 N/m with the mesh and the thickness.", "The cut breaks 13.2 Ba–N (2.80 to 3.32 Å) bonds per nm², for the two new faces together.", "The slab is bare and stoichiometric. A learned potential (PET-OMat) chose its cut and starting positions, from which r²SCAN relaxed it. A reconstruction may have been missed, and no other thickness was tried."], "caution": "The crystal's structure or ground state is in some doubt; see the notes after the results.", "values": {"surface_energy_J_per_m2": 0.6, "work_function_eV": 2.12, "tensile_surface_stress_averaged_over_directions_N_per_m": 0.0, "outer_atoms_move_out_from_slab_middle_A": {"Ba": -0.15}}, "structure": {"cell": {"a": 8.345, "c": 5.44}, "sites": [["Ba", "6h", 0.3616, 0.0794, 0.25], ["Cr", "2c", "1/3", "2/3", 0.25], ["N", "6h", 0.1354, 0.6801, 0.25]], "relaxed_in": "r²SCAN", "starting_structure": "a calculated one from the Materials Project", "slab": {"atoms": 42, "thickness_A": 13.0, "surface_cell": {"a": 8.34, "b": 9.96, "gamma": 65.2}}}, "ground_state": {"method": "r²SCAN", "program": "dft", "energy_above_hull_meV_per_atom": 0, "magnetic_order": "none"}, "notes_on_the_results": {"notes": ["The remaining notes are on the crystal's structure and ground state.", "The ground state's bands, in r²SCAN, touch or overlap only slightly, and that functional can close a real gap."]}, "run_times": {"this_property": ["The learned potential PET-OMat, first guess at the structure, which DFT may not use (14 atoms): 12 s on 4 vCPUs (AMD EPYC).", "The learned potential PET-OMat, screening and relaxations of candidate slabs, 3 runs (at most 112 atoms): from 72 s (1 face) to 10 min (13 faces) on 16 vCPUs (AMD EPYC), summing to 14 min.", "r²SCAN relaxation in a fixed cell, 3 runs (cell with vacuum): from 18 s (28 atoms, 25 k-points, 5 steps) to 74 s (42 atoms, 20 k-points, 6 steps) on 16 vCPUs (AMD EPYC), summing to 2.2 min.", "r²SCAN single point, 6 runs: from 14 s (14 atoms, 588 k-points) to 65 s (42 atoms, 42 k-points, cell with vacuum) on 16 vCPUs (AMD EPYC), summing to 3.6 min.", "r²SCAN single point with band energies (28 atoms, 49 k-points, bands at 8 k-points, cell with vacuum): 26 s on 16 vCPUs (AMD EPYC).", "Together these used 5.3 vCPU-hours.", "These runs were for 3 cuts of its faces together."]}}